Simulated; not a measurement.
{"formula": "NbON", "space_group": "C2/m", "property": "spin–orbit splittings at the band edges", "method": {"name": "r²SCAN with spin–orbit coupling", "program": "dft", "known_error": "In our tests on 11 semiconductors with no atom heavier than tellurium, r²SCAN's split-off energies were typically 5% under the measured ones (in Carrier and Wei, arXiv:cond-mat/0403409), while its gaps are usually too narrow, and its spin splittings have had only one test against measurement (Sakano et al., arXiv:1205.3005)."}, "notes": ["The bands, and so the gap, were made self-consistent with spin–orbit coupling, with no atom moved.", "The crystal has an inversion, which with time reversal keeps every level twofold, so no band's spins are split.", "Coordinates of k are in the reciprocal axes of the conventional cell.", "The remaining notes are on the crystal's structure and ground state.", "The gap in r²SCAN is typically 20 to 30% too narrow, by our tests."], "values": {"r²SCAN_gap_without_the_coupling_eV": 1.99, "r²SCAN_gap_with_the_coupling_eV": 1.99, "valence_top_at": "near k = (0.67, 0.33, 0)", "conduction_bottom_at": "zone-boundary point k = (0, 0, 0.5)", "valence_spin_splitting_meV": 0, "valence_spin_splitting_coefficient_α_eV_Å": 0, "conduction_spin_splitting_meV": 0, "conduction_spin_splitting_coefficient_α_eV_Å": 0}, "measured": ["Measured on NbNO (P21/c): optical gap 2.1 eV (at an unstated temperature, on a film)."], "structure": {"cell": {"a": 13.064, "b": 3.852, "c": 6.778, "beta": 107.85}, "sites": [["Nb", "4i", 0.1041, 0, 0.216], ["Nb", "4i", 0.1863, 0, 0.8095], ["O", "4i", 0.1414, 0, 0.5084], ["O", "4i", 0.3665, 0, 0.7907], ["N", "4i", 0.053, 0, 0.8611], ["N", "4i", 0.2583, 0, 0.1464]], "relaxed_in": "r²SCAN", "starting_structure": "a calculated one from the Materials Project"}, "ground_state": {"method": "r²SCAN", "program": "dft", "energy_above_hull_meV_per_atom": 58, "magnetic_order": "none"}, "notes_on_the_results": {"notes": ["Without the coupling, neither edge is a threefold level that lies clear of the other bands, so no split-off energy is given.", "The remaining notes are on the crystal's structure and ground state.", "The crystal lies 58 meV per atom above another structure of this formula, a measured one (COD 1525453) in space group P2_1/c."]}, "run_times": {"this_property": ["r²SCAN+SOC single point with band energies (12 atoms, 72 k-points, with a search for the band edges over many further k-points): 7 s on 16 vCPUs (AMD EPYC)."]}}